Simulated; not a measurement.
{"formula": "Ag2CdZn3Ga2S8", "space_group": "P1", "property": "surface energy and band edges", "of": {"face": "(0 1 1)", "terminations": ["Ag, with S at 0.10 Å beneath it as cut", "AgS, with CdS at 0.42 Å beneath it as cut"]}, "method": {"name": "r²SCAN on a slab, with HSE06 for the band edges that are marked so", "program": "dft", "known_error": "In our tests on ten faces, ionisation energies were on average 0.4 eV off in HSE06 and 0.8 in r²SCAN, and up to 1.1 and 1.7 too low (MgO), and seven faces' affinities 0.3 and 0.4 eV off on average, and up to 0.9 and 1.2; the surface energy is untested."}, "notes": ["The cut breaks 4.5 Zn–S (2.33 to 2.38 Å), 3.0 Ag–S (2.55 Å) and 1.5 Cd–S (2.53 Å) bonds per nm², for the two new faces together.", "The slab's two sides differ, so its energy and stress are their means, and any pair of numbers is in the order of the terminations.", "The slab is bare and stoichiometric. A learned potential (PET-OMat) chose its cut and starting positions, from which r²SCAN relaxed it, with its middle held. A reconstruction may have been missed.", "The remaining notes are on the crystal's structure and ground state.", "r²SCAN puts Cu's and Ag's filled d levels too high, so such a compound's gap is typically 0.6 to 1.1 eV too narrow, and can close."], "structure": {"cell": {"a": 6.421, "b": 6.683, "c": 7.917, "alpha": 90.15, "beta": 90.03, "gamma": 89.86}, "sites": [["Ag", "1a", 0, 0, 0], ["Ag", "1a", 0.4882, 0.3203, 0.515], ["Cd", "1a", 0.9903, 0.4999, 0.2605], ["Zn", "1a", 0.4889, 0.8412, 0.2557], ["Zn", "1a", 0.4868, 0.833, 0.7584], ["Zn", "1a", 0.9888, 0.4995, 0.7581], ["Ga", "1a", 0.4896, 0.3445, 1.0032], ["Ga", "1a", 0.985, 0.9879, 0.5137], ["S", "1a", 0.3424, 0.9647, 0.5087], ["S", "1a", 0.3532, 0.5067, 0.775], ["S", "1a", 0.3851, 0.5047, 0.2431], ["S", "1a", 0.3915, 0.0129, 0.0058], ["S", "1a", 0.8438, 0.3524, 0.9934], ["S", "1a", 0.8523, 0.8547, 0.2726], ["S", "1a", 0.8528, 0.823, 0.7412], ["S", "1a", 0.8839, 0.3138, 0.5241]], "relaxed_in": "r²SCAN", "starting_structure": "a calculated one from the Materials Project", "slab": {"atoms": 48, "thickness_A": 15.3, "surface_cell": {"a": 6.42, "b": 10.37, "gamma": 89.9}}}, "values": {"mean_surface_energy_J_per_m2": 0.36, "ionisation_energy_eV": [6.2, 6.14], "electron_affinity_eV": [4.2, 4.14], "ionisation_energy_hse06_eV": [6.66, 6.59], "electron_affinity_hse06_eV": [3.99, 3.92], "mean_tensile_surface_stress_averaged_over_directions_N_per_m": -0.2, "outer_atoms_move_out_from_slab_middle_A": [{"Ag": -0.59}, {"Ag": -0.47, "S": 0.17}]}, "ground_state": {"method": "r²SCAN", "program": "dft", "energy_above_hull_meV_per_atom": 8, "magnetic_order": "none"}, "run_times": {"this_property": ["The learned potential PET-OMat, first guess at the structure, which DFT may not use (16 atoms): 11 s on 4 vCPUs (AMD EPYC).", "The learned potential PET-OMat, screening and relaxations of candidate slabs, 3 runs (at most 128 atoms): from 60 s (1 face) to 6.3 min (18 faces) on 16 vCPUs, summing to 8.5 min.", "r²SCAN single point, 15 runs (cell with vacuum): from 21 s (32 atoms, 12 k-points) to 44 s (48 atoms, 12 k-points) on 16 vCPUs (AMD EPYC), summing to 7.9 min.", "r²SCAN single point, 8 runs: from 21 s (16 atoms, 40 k-points) to 38 s (32 atoms, 4 k-points, cell with vacuum) on 4 vCPUs (AMD EPYC), summing to 3.9 min.", "r²SCAN relaxation in a fixed cell, 10 runs (cell with vacuum): from 28 s (32 atoms, 9 k-points, 5 steps) to 55 s (48 atoms, 9 k-points, 5 steps) on 16 vCPUs (AMD EPYC), summing to 6.3 min.", "r²SCAN single point with band energies, 5 runs (48 atoms, cell with vacuum): from 68 s to 87 s (both of those: 12 k-points, bands at 20 k-points) on 16 vCPUs (AMD EPYC), summing to 6.4 min.", "r²SCAN single point with band energies, 2 runs (16 atoms, bands at 1 k-point): 16 s (24 k-points) and 21 s (36 k-points) on 4 vCPUs (AMD EPYC).", "HSE06 single point with band energies (16 atoms, 36 k-points, bands at 1 k-point): 66 s on 16 vCPUs (AMD EPYC).", "HSE06 single point, 5 runs (32 atoms, 4 k-points, cell with vacuum): 5.3 to 7.4 min each on 16 vCPUs (AMD EPYC), summing to 32 min.", "Together these used 17 vCPU-hours.", "These runs were for 5 cuts of its faces together."]}}